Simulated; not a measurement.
{"formula": "LuFe2", "space_group": "Fd-3m", "property": "relaxed structure and ground state", "method": {"name": "rev-vdW-DF2", "program": "VASP 6.6.1", "in_general": "The crystal is relaxed with density functional theory in VASP, a plane-wave PAW code, using rev-vdW-DF2, a nonlocal van der Waals functional, with spin. DFT starts from a learned potential's guess (PET-MAD or PET-OMat) where that lies near the starting structure, and from the starting structure too where the guess goes far. A few collinear magnetic orders are tried wherever a moment survives, and the relaxation keeps the starting symmetry unless such an order lowers it. All this is at 0 K, for perfectly ordered crystals, without zero-point energy, spin–orbit coupling or a Hubbard U. VASP gives the energies, forces and stresses, and our own optimiser moves the atoms and the cell, with the stress corrected for the finite cutoff.", "caveats": ["This functional's exchange is a GGA's, which makes a magnetic insulator's gap far too narrow, or closes it. In our test rev-vdW-DF2 gave NiCl₂ 1.0 eV, where HSE06 gave 4.2."]}, "notes": ["This functional's exchange is a GGA's, which makes a magnetic insulator's gap far too narrow, or closes it. In our test rev-vdW-DF2 gave NiCl₂ 1.0 eV, where HSE06 gave 4.2."], "structure": {"origin_choice": 2, "cell": {"a": 7.064}, "sites": [["Lu", "8a", 0.125, 0.125, 0.125], ["Fe", "16d", 0.5, 0.5, 0.5]], "relaxed_in": "rev-vdW-DF2", "starting_structure": "a calculated one from the Materials Project", "before_relaxation": {"space_group": "Fd-3m", "origin_choice": 2, "cell": {"a": 7.204}, "sites": [["Lu", "8a", 0.125, 0.125, 0.125], ["Fe", "16d", 0.5, 0.5, 0.5]]}}, "values": {"volume_Å3_per_atom": 14.69, "density_g_per_cm3": 10.8, "formation_energy_eV_per_atom": -0.187, "band_gap_eV": 0.0, "magnetic_order": "ferromagnetic", "net_spin_moment_μB_per_formula_unit": 2.88, "largest_atomic_spin_moment_μB": 1.7}, "notes_on_the_results": {"notes": ["Relaxed LuFe₂: space group Fd-3m, 6 atoms in the primitive cell, 14.69 Å³ per atom, 10.80 g/cm³", "Neighbours: Lu has 12 Fe at 2.93 Å and 4 Lu at 3.06 Å. Fe has 6 Fe at 2.50 Å and 6 Lu at 2.93 Å [icosahedron].", "Formation energy: −0.187 eV per atom, from hcp Lu (space group P6_3/mmc) and ferromagnetic bcc Fe (space group Im-3m).", "Magnetism: ferromagnetic, with a net moment of 2.88 μB per formula unit (μ₀M = 0.760 T). The moments within atomic spheres, whose radii are about 0.4 of each atom's shortest bond and so grow with it, are Lu −0.23, Fe 1.70 μB.", "This is the lowest state found from 11 collinear starts. On the structure relaxed from parallel spins, rougher runs with fewer k-points give the states these energies in meV per Fe, by the share of Fe–Fe pairs that are opposed: parallel, 0; 1/4 at 2.50 Å and half at 4.33 Å, +84; 1/3 at 2.50 Å and 2/3 at 4.33 Å, +101; 2/3 at 2.50 Å and 2/3 at 4.33 Å (1.2 μB on Fe), +148. With each relaxed and with the full k-points, the best other state lies 83 meV per Fe higher. The list leaves out further states, from +175 up.", "Band gap (rev-vdW-DF2): none, so it is a metal. The density of states at the Fermi level, averaged over about 0.1 eV, is 0.96 per eV per atom. Its spin polarisation is 31%, in favour of the majority spin."]}, "run_times": {"this_calculation": ["VASP, rev-vdW-DF2 single point, 16 runs: from 45 s (6 atoms, 4×4×4 k-mesh, spin-polarised, light settings) to 15 min (12 atoms, 256 k-points, spin-polarised) on 16 vCPUs, summing to 51 min.", "The learned potential PET-OMat, finite-difference Hessian to precondition DFT's relaxation, 2 runs: 7 s (12 atoms) and 8 s (6 atoms) on 4 vCPUs (AMD EPYC).", "VASP, rev-vdW-DF2 relaxation, 2 runs (spin-polarised): 4.5 min (6 atoms, 6×6×6 k-mesh, 3 steps) and 14 min (12 atoms, 108 k-points, 4 steps) on 16 vCPUs.", "VASP, rev-vdW-DF2 single point with band energies (6 atoms, 8×8×8 k-mesh, bands at 68 k-points, spin-polarised): 3.8 min on 16 vCPUs (AMD EPYC).", "Together these used 20 vCPU-hours."]}}